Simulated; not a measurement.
{"formula": "IrF6", "space_group": "Pnma", "property": "magnetic ground state among collinear orders", "method": {"name": "r²SCAN+rVV10", "program": "dft", "known_error": "On insulators without a U in our tests, it told rightly whether a magnet has a net moment or is an antiferromagnet in 124 of 135, missed measured ordered moments by 0.4 μB on average, and gave an order to 9 of 22 that really have none. Its competing phases and elements may have used any of our builds. Put on one zero, their energies agreed within 0.13 meV per atom in nine of ten, but about one magnetic run in fifty ended in another state."}, "notes": ["The moments are spins alone, and a site's is that within a sphere whose radius is about 0.4 of its atom's shortest bond. That holds only a third to three quarters of a 4d or 5d ion's spin.", "A label such as F1 counts that element's sites, in the structure's order.", "The values with spin–orbit coupling rest on a further run, with no atom moved and the spins started along c. All the others leave it out.", "Without a U, the gap in r²SCAN+rVV10 of a compound with moments on an open d shell can be several times too narrow.", "With spin–orbit coupling a gap in r²SCAN+rVV10 is usually too narrow, so it needn't be nearer the real one than the gap without.", "The magnetic orders were compared without spin–orbit coupling, which is strong on Ir, and can change which is lowest."], "caution": "Some of these results are doubtful; see the notes after them.", "structure": {"cell": {"a": 9.14, "b": 8.365, "c": 4.84}, "sites": [["Ir", "4c", 0.1268, 0.25, 0.0877], ["F", "4c", 0.0077, 0.25, 0.7799], ["F", "4c", 0.2453, 0.25, 0.3967], ["F", "8d", 0.0115, 0.0941, 0.247], ["F", "8d", 0.2423, 0.0942, 0.9293]], "relaxed_in": "r²SCAN+rVV10", "starting_structure": "a measured one from the Crystallography Open Database"}, "values": {"magnetic_order": "antiferromagnetic", "kind_of_order_is_decided_in_this_method": true, "net_moment_μB_per_formula_unit": 0.0, "site_moments_μB": {"Ir": [1.21, -1.21], "F1": [0.18, -0.18], "F2": [0.18, -0.18], "F3": [0.18, -0.18], "F4": [0.19, -0.19]}, "with_spin_orbit": {"sizes_of_spin_moments_μB": {"Ir": 1.15, "F": 0.18}}, "without_it_on_the_same_k_points": {"sizes_of_spin_moments_μB": {"Ir": 1.21, "F": 0.19}}, "list_of_orders": [{"order": "the ground state's order (spins opposed in 5/6 of the Ir–Ir pairs at 4.85 Å and half at 5.62 Å)", "energy_meV_per_magnetic_atom": -7.5}, {"order": "spins opposed in 5/6 of the Ir–Ir pairs at 4.85 Å and none at 5.62 Å", "energy_meV_per_magnetic_atom": -7.4}, {"order": "spins opposed in 2/3 of the Ir–Ir pairs at 4.85 Å and half at 5.62 Å", "energy_meV_per_magnetic_atom": -6.3}, {"order": "spins opposed in 2/3 of the Ir–Ir pairs at 4.85 Å and all at 5.62 Å", "energy_meV_per_magnetic_atom": -5.6}, {"order": "parallel spins", "energy_meV_per_magnetic_atom": 0}]}, "ground_state": {"method": "r²SCAN+rVV10", "program": "dft", "energy_above_hull_meV_per_atom": 0}, "notes_on_the_results": {"notes": ["By their coarse meshes of k-points, the list's energies can be several meV off.", "Its volume ends 7% smaller than in the measured structure from which it began. The calculation leaves out thermal and zero-point expansion.", "Spins are opposed in 3/4 of the Ir–Ir pairs at 4.84 Å and in all at 4.86 Å.", "This is the lowest state found from 13 collinear starts. The list's distances and energies, per Ir, are from rougher runs with fewer k-points, on the structure relaxed from parallel spins. With the two compared states relaxed and with the full k-points, this state lies 7.5 meV per Ir below parallel spins. The list leaves out further states, from −5.2 up.", "The ground state's band edges weren't searched for again with spin–orbit coupling, so its gap with that may be too wide."]}}